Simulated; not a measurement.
{"formula": "LiAcOI2", "space_group": "P4/nmm", "property": "band gap", "method": {"name": "HSE06, without phonons or spin–orbit coupling, but for the values that name the coupling", "program": "dft", "known_error": "In our tests on crystals other than halides to which it gave 4 to 6 eV, HSE06 missed 14 measured band gaps by 0.4 eV on average, nearly always too narrow, and 28 edges of absorption by as much, either way."}, "notes": ["HSE06's band edges were sought on its k-mesh, at points where the ground state's bands lie at or near their edges, and where its own levels pointed to a narrower gap. So a place that symmetry doesn't fix is usually taken from those bands, and is only rough.", "The change that spin–orbit coupling makes to the gap is from HSE06 made self-consistent with it.", "Coordinates of k are in the reciprocal axes of the conventional cell."], "caution": "The crystal's structure or ground state is in some doubt; see the notes after the results.", "structure": {"origin_choice": 2, "cell": {"a": 4.279, "c": 15.14}, "sites": [["Li", "2c", 0.25, 0.25, 0.4153], ["Ac", "2c", 0.25, 0.25, 0.9173], ["O", "2a", 0.75, 0.25, 0], ["I", "2c", 0.25, 0.25, 0.205], ["I", "2c", 0.25, 0.25, 0.6023]], "relaxed_in": "r²SCAN+rVV10", "starting_structure": "a calculated one from the Alexandria database"}, "values": {"band_gap_eV": 4.22, "gap_type": "indirect", "valence_top_at": "near k = (0.29, 0, 0)", "conduction_bottom_at": "Γ", "least_direct_gap_eV": 4.26, "least_direct_gap_at": "Γ", "band_gap_with_spin_orbit_eV": 3.91, "gap_type_with_spin_orbit": "direct, or nearly so", "least_direct_gap_with_spin_orbit_eV": 3.91}, "ground_state": {"method": "r²SCAN+rVV10", "program": "dft", "energy_above_hull_meV_per_atom": 10, "band_gap_eV": 3.71, "band_gap_with_spin_orbit_eV": 3.43, "magnetic_order": "none"}, "notes_on_the_results": {"notes": ["The remaining notes are on the crystal's structure and ground state.", "The crystal's strongest bonds, judged by their lengths, formed layers before its relaxation, and now form a three-dimensional network."]}, "run_times": {"this_property": ["HSE06 single point with band energies, 2 runs (10 atoms): 14 s (16 k-points, bands at 1 k-point) and 16 s (18 k-points, bands at 4 k-points) on 16 vCPUs (Intel Xeon).", "HSE06+SOC single point with band energies (10 atoms, 16 k-points, bands at 1 k-point): 4.1 min on 32 vCPUs (Intel Xeon).", "Together these used 2.3 vCPU-hours."]}}